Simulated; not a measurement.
{"material": "amorphous Al₆₁Hf₁₈Si₁₄Zr₇ oxide", "family": "amorphous high-κ oxides", "design": {"base": "Al", "second": "Si", "second_percent": 14, "third": "Hf", "third_percent": 18, "fourth": "Zr", "fourth_percent": 7, "nitrogen": 0}, "nominal_atomic_percent": {"Al": 22.63, "Hf": 6.68, "O": 62.89, "Si": 5.19, "Zr": 2.6}, "method": "One cell of this glass, which learned potentials quenched from the melt and DFT then relaxed. One cell's values scatter about the glass's. Springs kept the hot anions from pairing. So fast a quench leaves more disorder than a real glass has, and the composition may really crystallise or unmix. VASP then calculated the cells in r²SCAN+rVV10 at one k-point, without spin. A learned potential proposes how the ions follow a strain or a field, and directions in which it slides are pinned. That can leave one cell's modulus a fifth too high. The moduli are Voigt's averages, an upper bound. Neighbours are counted within 1.32 times the cation's usual distance to its three nearest anions, and their means are over the cations. The mean bond length averages each kind of bond's median. The formation energy is from the elements' crystals and molecules, with no correction. The electrons' responses are plain r²SCAN's. The spectrum is of independent electrons on a finer mesh, with the empty bands raised by HSE06's shift. Tauc's line is fitted where α is 30,000 to 200,000 per cm, and no gap is given where it ends well below the cells' lowest transitions. The index is at 633 nm, from ε∞ in a finite field, with that spectrum's dispersion.", "check_against_measurements": {"summary": "Against measurements on dense films and bulk glasses of oxides and oxynitrides, this method's mean error, and its root-mean-square error in a change, were: density 1% low and 5% (45 cases); Young's modulus 18% low and 21% (29 cases); index 1% high and 3% (34 cases); dielectric constant κ 3% low and 37% (76 cases); Tauc gap 13% low and 23% (31 cases, and 1 with no value). Over amorphous materials of all sorts, they were 1% high and 2% for 50 bond lengths, and 1% high and 13% for 53 coordination numbers. No formation energy or thermal conductivity was compared.", "properties": {"density": {"bar": "met", "least_change_taken_as_resolved": "12%"}, "Young's modulus": {"bar": "missed, with an error in a change of 21% (23% among films), against a bar of 11% and 64% for predicting no change", "least_change_taken_as_resolved": "26%"}, "refractive index": {"bar": "missed, with an error in a change of 4.1% among films, against a bar of 3.5% and 19% for predicting no change", "least_change_taken_as_resolved": "7%"}, "dielectric constant κ": {"bar": "missed, with an error in a change of 37% (45% among films), against a bar of 15% and 90% for predicting no change", "least_change_taken_as_resolved": "57%"}, "Tauc gap": {"bar": "missed, with an error in a change of 23%, against a bar of 9% and 39% for predicting no change", "least_change_taken_as_resolved": "26%"}, "mean bond length": {"bar": "missed, with an error in a change of 2.7% among films, against a bar of 2% and 22% for predicting no change", "least_change_taken_as_resolved": "4%"}, "mean coordination number": {"bar": "missed, with an error in a change of 13% (15% among films), against a bar of 10% and 69% for predicting no change", "least_change_taken_as_resolved": "17%"}}}, "atoms_in_the_cell": {"Al": 22, "Hf": 7, "O": 61, "Si": 5, "Zr": 2}, "density_g_per_cm3": 4.812, "youngs_modulus_gpa": 132.364, "mean_coordination": 4.972, "mean_bond_length_angstrom": 1.89, "formation_energy_ev_per_atom": -3.293, "static_dielectric_constant": 13.411, "refractive_index": 1.801, "tauc_gap_ev": 5.5, "bulk_modulus_gpa": 112.401, "shear_modulus_gpa": 50.764, "electronic_dielectric_constant": 3.181, "hse06_gap_between_levels_at_gamma_ev": 5.083, "failures": [], "structure_from_the_learned_potential": {"cubic_cell_side_angstrom": 10.312, "positions_angstrom": {"Al": [[4.563, 1.922, 2.499], [8.097, 1.111, 5.341], [6.725, 3.589, 1.588], [2.715, 2.02, 4.6], [5.9, 6.133, 5.196], [7.644, 3.943, 4.23], [2.636, 0.9, 7.826], [4.897, 0.622, 0.012], [7.235, 0.157, 2.559], [10.117, 2.129, 3.074], [5.156, 10.214, 4.676], [9.874, 10.231, 1.573], [5.75, 8.101, 7.774], [3.648, 7.904, 3.473], [8.93, 6.679, 4.405], [6.217, 7.705, 3.039], [2.236, 1.712, 0.486], [0.11, 2.586, 8.918], [10.163, 7.72, 9.492], [8.446, 10.167, 7.678], [1.969, 3.65, 6.65], [5.936, 1.03, 7.628]], "Hf": [[2.188, 4.486, 2.326], [9.512, 4.93, 7.131], [6.091, 5.19, 8.521], [3.417, 8.353, 10.214], [1.758, 5.366, 9.516], [7.354, 8.305, 0.183], [0.948, 7.721, 2.392]], "O": [[7.604, 1.394, 6.99], [7.792, 4.643, 2.566], [10.198, 4.131, 9.791], [9.111, 1.389, 8.992], [1.711, 7.524, 9.485], [9.303, 10.18, 6.042], [0.71, 1.306, 1.453], [4.085, 5.067, 2.101], [1.969, 6.216, 3.722], [6.51, 7.134, 9.064], [3.503, 3.648, 5.403], [4.801, 6.684, 4.007], [2.211, 8.723, 4.102], [8.181, 0.038, 0.554], [7.449, 8.715, 2.219], [3.992, 1.992, 0.794], [1.021, 5.949, 1.184], [9.598, 6.583, 2.82], [6.434, 1.381, 9.406], [1.603, 1.651, 9.073], [5.299, 1.719, 6.019], [8.812, 6.772, 0.19], [8.634, 5.16, 5.26], [5.92, 6.91, 1.439], [0.158, 8.742, 0.779], [5.04, 9.005, 3.339], [6.66, 9.582, 7.584], [5.742, 6.538, 6.859], [3.995, 8.225, 8.147], [0.981, 1.361, 4.262], [10.217, 9.297, 3.208], [2.166, 3.72, 0.493], [1.066, 4.978, 5.803], [0.166, 3.8, 2.62], [8.944, 8.839, 8.777], [5.426, 9.169, 10.221], [8.676, 2.562, 4.53], [7.83, 4.587, 8.064], [5.911, 2.988, 2.971], [0.072, 7.361, 5.282], [8.007, 2.802, 0.677], [4.495, 9.107, 5.914], [2.855, 2.788, 3.006], [2.985, 7.798, 1.814], [6.885, 0.249, 4.358], [5.135, 3.768, 7.547], [2.953, 10.217, 0.154], [3.969, 6.132, 9.982], [0.193, 3.218, 7.277], [6.119, 4.315, 5.211], [2.067, 9.663, 6.935], [5.836, 0.788, 1.709], [7.221, 7.116, 4.426], [0.05, 6.28, 8.28], [5.971, 4.595, 0.285], [4.299, 0.809, 8.389], [2.288, 1.872, 6.394], [2.596, 7.131, 6.201], [2.533, 4.46, 8.043], [8.839, 0.951, 2.683], [3.977, 0.962, 3.961]], "Si": [[1.464, 6.442, 5.264], [4.909, 5.722, 0.937], [4.993, 3.322, 6.011], [3.228, 8.523, 6.746], [7.904, 1.468, 10.091]], "Zr": [[9.415, 5.081, 1.265], [0.707, 9.791, 4.96]]}}, "structure_relaxed_by_dft": {"cubic_cell_side_angstrom": 10.273, "positions_angstrom": {"Al": [[4.531, 1.916, 2.476], [8.079, 1.116, 5.32], [6.69, 3.563, 1.595], [2.689, 1.995, 4.56], [5.867, 6.106, 5.186], [7.611, 3.932, 4.222], [2.626, 0.883, 7.799], [4.883, 0.634, 0.003], [7.2, 0.151, 2.554], [10.067, 2.127, 3.066], [5.14, 10.197, 4.674], [9.833, 10.196, 1.566], [5.739, 8.072, 7.759], [3.646, 7.892, 3.456], [8.897, 6.651, 4.399], [6.207, 7.676, 3.033], [2.232, 1.741, 0.492], [0.118, 2.564, 8.879], [10.137, 7.702, 9.441], [8.411, 10.146, 7.657], [1.947, 3.613, 6.612], [5.91, 1.046, 7.597]], "Hf": [[2.164, 4.478, 2.323], [9.471, 4.882, 7.133], [6.023, 5.161, 8.497], [3.423, 8.339, 10.183], [1.767, 5.36, 9.467], [7.353, 8.276, 0.174], [0.942, 7.691, 2.378]], "O": [[7.571, 1.421, 6.96], [7.749, 4.634, 2.566], [10.157, 4.121, 9.708], [9.079, 1.375, 8.95], [1.718, 7.518, 9.442], [9.264, 10.143, 6.024], [0.696, 1.317, 1.44], [4.062, 5.046, 2.097], [1.959, 6.19, 3.704], [6.5, 7.094, 9.033], [3.474, 3.627, 5.357], [4.781, 6.661, 3.988], [2.213, 8.69, 4.106], [8.148, 0.042, 0.55], [7.444, 8.679, 2.215], [3.994, 2.023, 0.766], [1.016, 5.926, 1.165], [9.566, 6.548, 2.816], [6.412, 1.401, 9.365], [1.606, 1.639, 9.039], [5.263, 1.675, 5.967], [8.791, 6.737, 0.184], [8.595, 5.139, 5.266], [5.904, 6.89, 1.435], [0.143, 8.711, 0.767], [5.042, 8.984, 3.326], [6.635, 9.56, 7.557], [5.688, 6.507, 6.845], [3.989, 8.184, 8.127], [0.964, 1.363, 4.246], [10.187, 9.271, 3.195], [2.148, 3.714, 0.482], [1.044, 4.942, 5.776], [0.157, 3.793, 2.611], [8.905, 8.81, 8.743], [5.424, 9.139, 10.168], [8.657, 2.563, 4.508], [7.773, 4.565, 8.053], [5.875, 2.976, 2.984], [0.076, 7.35, 5.258], [7.999, 2.812, 0.683], [4.476, 9.072, 5.891], [2.825, 2.758, 2.96], [2.982, 7.763, 1.806], [6.869, 0.248, 4.352], [5.113, 3.702, 7.515], [2.951, 10.197, 0.189], [3.973, 6.104, 9.929], [0.184, 3.159, 7.226], [6.09, 4.293, 5.194], [2.049, 9.608, 6.925], [5.816, 0.793, 1.695], [7.193, 7.092, 4.43], [0.054, 6.266, 8.239], [5.954, 4.567, 0.291], [4.285, 0.795, 8.358], [2.295, 1.842, 6.361], [2.589, 7.08, 6.192], [2.519, 4.426, 7.998], [8.794, 0.948, 2.674], [3.949, 0.941, 3.922]], "Si": [[1.457, 6.408, 5.247], [4.896, 5.697, 0.94], [4.961, 3.286, 5.969], [3.22, 8.476, 6.727], [7.878, 1.475, 10.056]], "Zr": [[9.36, 5.051, 1.246], [0.708, 9.747, 4.959]]}}, "run_times": ["melt and quench on the learned potential PET-MAD-S 1.6, 6 runs (97 to 102 atoms): 2,892 to 3,184 s each on 4 vCPUs (Intel Xeon).", "r²SCAN+rVV10 relaxation in VASP, 6 runs (97 to 102 atoms): 202 to 645 s each on 16 vCPUs (AMD EPYC, Intel Xeon).", "r²SCAN response to a field in VASP, 4 runs (97 to 102 atoms): 806 to 1,611 s each on 16 vCPUs (AMD EPYC).", "r²SCAN+rVV10 force constants in VASP, 4 runs (97 to 102 atoms): 465 to 637 s each on 16 vCPUs (AMD EPYC).", "r²SCAN+rVV10 elastic constants in VASP, 6 runs (97 to 102 atoms): 567 to 1,081 s each on 16 vCPUs (AMD EPYC, Intel Xeon).", "HSE06 levels in VASP, 4 runs (97 to 102 atoms): 89 to 196 s each on 16 vCPUs (AMD EPYC, Intel Xeon).", "r²SCAN optical spectrum in VASP, 4 runs (97 to 102 atoms): 365 to 687 s each on 16 vCPUs (AMD EPYC, Intel Xeon)."]}